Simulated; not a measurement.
{"formula": "Ca2BiIrO6", "space_group": "P2_1/c", "property": "relaxed structure and formation energy", "method": {"name": "r²SCAN", "program": "The DFT code, and the DFT code for spin–orbit coupling, in r²SCAN's locally collinear form", "known_error": "On oxides and halides in our tests, it missed measured formation enthalpies by 0.07 eV per atom and volumes by 1% on average. Its competing phases and elements may have used one too. Put on one zero, their energies agreed within 0.13 meV per atom in nine of ten, but about one magnetic run in fifty ended in another state."}, "notes": ["A learned potential took the relaxation's first steps, and DFT finished it. No distortion of lower symmetry was looked for, except any that an order of spins or orbitals brings, so the crystal may be unstable against one.", "The values with spin–orbit coupling rest on a further run, with no atom moved and the spins started along c. All the others leave it out. In our tests on four compounds of Pb, formation energies lay 0.12 eV per atom below measured enthalpies on average without the coupling, and 0.03 below with it.", "The hull is built from a list of measured and predicted phases of these elements, in the same method. Most of those were relaxed by a learned potential and then loosely by DFT, which in a few left the potential's cell as it was.", "In our tests the cohesive energies of 22 transition metals missed by 0.4 eV per atom on average, and a compound carries its elements' errors in proportion.", "Without spin–orbit coupling, which lowers free atoms of Tl, Pb, Bi and Po, the cohesive energy is too high.", "The states at the Fermi level are averaged over about 0.1 eV.", "A label such as O1 counts that element's sites, in the structure's order.", "The formation energy is relative to fcc Ca, rhombohedral Bi, fcc Ir and O₂ molecules.", "Our list of phases has no other structure of this formula, so none was compared.", "Without a U, r²SCAN can turn an insulating oxide or halide with moments into a metal.", "The magnetic orders were compared without spin–orbit coupling, which is strong on Ir, and can change which is lowest.", "r²SCAN can give a metal moments that are too large, or that the real one lacks, and can choose the wrong order."], "structure": {"cell": {"a": 5.566, "b": 5.902, "c": 9.721, "beta": 124.22}, "sites": [["Ca", "4e", 0.2705, 0.0628, 0.7479], ["Bi", "2a", 0, 0, 0], ["Ir", "2d", 0.5, 0, 0.5], ["O", "4e", 0.1507, 0.0585, 0.276], ["O", "4e", 0.2714, 0.6793, 0.0586], ["O", "4e", 0.4042, 0.218, 0.0753]], "relaxed_in": "r²SCAN", "before_relaxation": {"source": "a calculated one from the Alexandria database", "space_group": "P2_1/c", "cell": {"a": 5.642, "b": 5.909, "c": 9.815, "beta": 123.85}, "sites": [["Ca", "4e", 0.2722, 0.063, 0.7507], ["Bi", "2a", 0, 0, 0], ["Ir", "2d", 0.5, 0, 0.5], ["O", "4e", 0.1475, 0.0552, 0.2736], ["O", "4e", 0.2788, 0.6815, 0.0645], ["O", "4e", 0.4025, 0.2167, 0.0717]]}}, "values": {"formation_energy_eV_per_atom": -1.917, "energy_above_hull_meV_per_atom": 75, "cohesive_energy_eV_per_atom": 4.98, "band_gap_eV": 0.0, "states_at_fermi_level_per_eV_per_atom": 0.3, "unenhanced_sommerfeld_coefficient_mJ_per_K2_per_mol_of_atoms": 0.7, "density_g_per_cm3": 7.26, "volume_Å3_per_atom": 13.2, "magnetic_order": "antiferromagnetic", "kind_of_order_is_decided_in_this_method": true, "net_moment_μB_per_formula_unit": 0.0, "formation_energy_with_spin_orbit_eV_per_atom": -1.888, "band_gap_with_spin_orbit_eV": 0.0, "states_at_fermi_level_with_spin_orbit_per_eV_per_atom": 0.21, "dimensions_of_bonding": 3, "is_polar": false, "nearest_neighbours_Å": {"Ir–O": 1.97, "Bi–O": 2.28, "Ca–O": 2.33}, "neighbours": {"Ca": "8 O at 2.33 to 2.98 Å [1 more O at 3.43 Å]", "Bi": "6 O (2 at 2.28, 2 at 2.32 and 2 at 2.34 Å) [BiO₆ octahedron, angles 84 to 96°]", "Ir": "6 O (4 at 1.97 and 2 at 2.01 Å) [IrO₆ octahedron]", "O1": "1 Ir at 1.97 Å, 2 Ca at 2.33 and 2.39 Å and 1 Bi at 2.34 Å", "O2": "1 Ir at 1.97 Å, 1 Bi at 2.28 Å and 3 Ca (1 at 2.33, 1 at 2.64 and 1 at 2.89 Å)", "O3": "1 Ir at 2.01 Å, 1 Bi at 2.32 Å and 3 Ca (1 at 2.34, 1 at 2.54 and 1 at 2.98 Å)"}, "shortest_distances_of_other_pairs_Å": {"Ca–Bi": 3.26, "Ca–Ir": 3.28, "Ca–Ca": 3.89}, "lowest_mixture_of_other_formulas": [{"formula": "Ca5Ir3O12", "space_group": "P-62m", "share_of_atoms": 0.5, "formation_energy_eV_per_atom": -2.159, "structure_is_from": "OQMD"}, {"formula": "Bi2O3", "space_group": "P2_1/c", "share_of_atoms": 0.25, "formation_energy_eV_per_atom": -1.284, "structure_is_from": "the Materials Project"}, {"formula": "Ca3IrO6", "space_group": "R-3", "share_of_atoms": 0.25, "formation_energy_eV_per_atom": -2.364, "structure_is_from": "OQMD"}], "energy_above_that_mixture_meV_per_atom": 75}, "notes_on_the_results": {"notes": ["Through its 8 O, Ca shares faces with 1 Bi and 1 Ir, edges with 4 Ca, 2 Bi and 2 Ir, and corners with 6 Ca, 1 Bi and 1 Ir. Through its 6 O, Bi shares faces with 2 Ca, edges with 4 Ca, and corners with 2 Ca and 6 Ir. Through its 6 O, Ir shares faces with 2 Ca, edges with 4 Ca, and corners with 2 Ca and 6 Bi.", "It has no gap, as the valence and conduction bands overlap, by at least 0.46 eV.", "With spin–orbit coupling it has no gap, as the valence and conduction bands overlap by at least 0.51 eV. Without it there is none, as they overlap by at least 0.46 eV. The two overlaps come from different k-points, so a change in them needn't all be the coupling's.", "With the coupling, single spins ended up to 50° from their starting order and axis, so its changes include that.", "With spin–orbit coupling, Ir's spin density can point many ways within each atom, and r²SCAN has no unique form for that. The run with it takes the locally collinear form, which follows the spin's direction at each point. The gap and Ir's spin can depend strongly on that choice, and on the code. The projected form, which is the DFT code's default and takes only the spin along one axis, tends to give narrower gaps, and the multicollinear form wider ones. None is known to be the most accurate. We haven't tested this form's energies or densities of states against another code."]}, "run_times": {"relaxation_and_ground_state": ["The learned potential PET-MAD, first guess at the structure, which DFT may not use (20 atoms): 12 s on 4 vCPUs (AMD EPYC).", "r²SCAN single point, 2 runs (20 atoms): 21 s (96 k-points, light settings) and 33 s (36 k-points, spin-polarised) on 4 vCPUs (AMD EPYC).", "r²SCAN single point, 12 runs (spin-polarised): from 10 s (20 atoms, 100 k-points, light settings) to 54 s (20 atoms, 350 k-points) on 16 vCPUs (AMD EPYC), summing to 5.3 min.", "r²SCAN relaxation, 2 runs (20 atoms, 150 k-points, spin-polarised, 7 steps): 51 to 94 s each on 16 vCPUs (AMD EPYC).", "r²SCAN single point with band energies, 3 runs (20 atoms, 350 k-points, spin-polarised): from 52 s (bands at 22 k-points) to 1.7 min (bands at 388 k-points) on 16 vCPUs (AMD EPYC), summing to 3.7 min.", "r²SCAN single point with band energies (20 atoms, 72 k-points, bands at 19 k-points, with the density of states on a finer mesh, spin-polarised): 48 s on 16 vCPUs (Intel Xeon).", "r²SCAN+SOC single point with band energies (20 atoms, 72 k-points, bands at 19 k-points, with a search for the band edges over many further k-points, with the density of states on a finer mesh): 5.4 min on 16 vCPUs (Intel Xeon).", "Together these used 4.8 vCPU-hours."]}}